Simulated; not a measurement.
{"formula": "Rb2SeO3", "space_group": "P321", "property": "effective masses", "method": {"name": "r²SCAN without spin–orbit coupling or phonons, as the bare bands' conductivity masses, averaged over each edge's carriers at 300 K", "program": "The DFT code and BoltzTraP2 26.3.1", "known_error": "We have no test on bands as narrow as its holes', whose masses depend strongly on the functional, and whose real carriers often hop as small polarons, while in our tests the electrons' masses of 12 semiconductors were 8% off HSE06's."}, "notes": ["A carrier's mass is the harmonic mean over directions.", "The distance to the next band is the least at one k-point, among the states within 0.1 eV of the edge.", "A density-of-states mass gives the effective density of states at 300 K, and can lie under the conductivity mass where a band isn't parabolic.", "The remaining notes are on the crystal's structure and ground state.", "The gap in r²SCAN is typically 20 to 30% too narrow, by our tests."], "structure": {"cell": {"a": 6.361, "c": 7.404}, "sites": [["Rb", "1a", 0, 0, 0], ["Rb", "1b", 0, 0, 0.5], ["Rb", "2d", "1/3", "2/3", 0.1474], ["Se", "2d", "1/3", "2/3", 0.6713], ["O", "6g", 0.1649, 0.3908, 0.7693]], "relaxed_in": "r²SCAN", "starting_structure": "a calculated one from the Open Quantum Materials Database"}, "values": {"electron_mass_mₑ": 1.7, "electron_masses_by_direction_mₑ": {"in the ab plane": 1.5, "along c": 2.2}, "electron_density_of_states_mass_mₑ": 2.5, "effective_density_of_conduction_states_at_300_K_per_cm3": 9.7e+19, "conduction_bottom_at": "K", "distance_to_the_next_conduction_band_eV": 0.5, "hole_mass_mₑ": 5.7, "hole_masses_by_direction_mₑ": {"in the ab plane": 7.2, "along c": 4.0}, "hole_density_of_states_mass_mₑ": 4.9, "effective_density_of_valence_states_at_300_K_per_cm3": 2.7e+20, "valence_top_at": "A", "distance_to_the_next_valence_band_eV": 0.02}, "ground_state": {"method": "r²SCAN", "program": "dft", "energy_above_hull_meV_per_atom": 0, "magnetic_order": "none"}, "run_times": {"this_property": ["r²SCAN single point with band energies (12 atoms, 36 k-points, bands at 38 k-points): 17 s on 4 vCPUs (Intel Xeon).", "r²SCAN single point with band energies, 4 runs (12 atoms, 36 k-points): from 4 s (bands at 77 k-points) to 10 s (bands at 320 k-points) on 16 vCPUs (AMD EPYC), summing to 33 s.", "BoltzTraP2, band interpolation and Boltzmann transport (12 atoms, 6 bands, 293 irreducible k-points): 4 s on 4 vCPUs (Intel Xeon).", "Together these used 10 vCPU-minutes."]}}